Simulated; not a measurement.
{"formula": "V2RhPd3", "space_group": "Pmm2", "property": "Bader charges", "method": {"name": "r²SCAN, with Bader's analysis of the density", "program": "our DFT code", "known_error": "In our tests on over 100 crystals, our DFT code's and VASP's mean charges of an element differed by 0.01 e in the median, and by about 0.3 e at most, in perchlorates, where our DFT code's match a calculation with all the electrons."}, "notes": ["Sites are numbered by element in the order of the structure's list, and are given only where an element's atoms differ by 0.05 e or more.", "A Bader charge is not an oxidation state: in a salt it's usually smaller, and in an alloy it also counts how the atoms share the space.", "Our own script averages the atoms' charges, and gives any maximum of the density on a bond between two like atoms of a non-metal or metalloid to those atoms.", "Electrons between the atoms, as in an electride, count as an atom's unless the density has a maximum there.", "The remaining notes are on the crystal's structure and ground state.", "r²SCAN can give a metal moments that are too large, or that the real one lacks, and can choose the wrong order."], "values": {"mean_charges_e": {"V": 1.17, "Rh": -0.63, "Pd": -0.57}, "charges_of_unlike_sites_e": {"Pd1": -0.54, "Pd2": -0.59, "Pd3": -0.57}, "mean_basin_volumes_Å3": {"V": 10.0, "Rh": 16.2, "Pd": 16.3}}, "structure": {"cell": {"a": 2.745, "b": 3.706, "c": 8.36}, "sites": [["V", "1a", 0, 0, 0], ["V", "1d", 0.5, 0.5, 0.486], ["Rh", "1a", 0, 0, 0.3397], ["Pd", "1a", 0, 0, 0.6595], ["Pd", "1d", 0.5, 0.5, 0.1614], ["Pd", "1d", 0.5, 0.5, 0.8368]], "relaxed_in": "r²SCAN", "starting_structure": "a calculated one from the Open Quantum Materials Database"}, "ground_state": {"method": "r²SCAN", "program": "our DFT code", "energy_above_hull_meV_per_atom": 43, "magnetic_order": "antiferromagnetic"}, "run_times": {"this_property": ["Our DFT code, r²SCAN single point with Bader charges (24 atoms, 288 k-points, spin-polarised): 4.1 min on 16 vCPUs (AMD EPYC)."]}}